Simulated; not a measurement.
{"formula": "NaTeF6", "space_group": "P312", "property": "relaxed structure and formation energy", "method": {"name": "r²SCAN", "program": "our DFT code", "known_error": "On oxides and halides in our tests, it missed measured formation enthalpies by 0.07 eV per atom and volumes by 1% on average. Its competing phases and elements may have used any of our builds. Put on one zero, their energies agreed within 0.13 meV per atom in nine of ten, but about one magnetic run in fifty ended in another state."}, "notes": ["A learned potential took the relaxation's first steps, and DFT finished it. No distortion of lower symmetry was looked for, except any that an order of spins or orbitals brings, so the crystal may be unstable against one.", "The values with spin–orbit coupling rest on a further run, with no atom moved and the spins started along c. All the others leave it out. In our tests on six compounds, our DFT code and VASP differed by 0.01 eV per atom on average in the coupling's effect on the formation energy.", "The formation energy is relative to bcc Na, trigonal Te and F₂ molecules.", "Our list of phases has no other structure of this formula, so none was compared.", "Its gap is called direct or indirect in the zone of the magnetic cell, which is twice as large as the crystal's primitive cell and folds its bands.", "r²SCAN can choose the wrong magnetic order, or give one to a crystal that really has none."], "caution": "Some of these results are doubtful; see the notes after them.", "structure": {"cell": {"a": 5.233, "c": 5.134}, "sites": [["Na", "1a", 0, 0, 0], ["Te", "1d", "1/3", "2/3", 0.5], ["F", "6l", 0.0327, 0.3604, 0.2763]], "relaxed_in": "r²SCAN", "before_relaxation": {"source": "a calculated one from the Alexandria database", "space_group": "P312", "cell": {"a": 5.398, "c": 5.185}, "sites": [["Na", "1a", 0, 0, 0], ["Te", "1d", "1/3", "2/3", 0.5], ["F", "6l", 0.0398, 0.3652, 0.2764]]}}, "values": {"formation_energy_eV_per_atom": -2.332, "energy_above_hull_meV_per_atom": 96, "cohesive_energy_eV_per_atom": 3.41, "band_gap_eV": 0.61, "gap_is_direct": false, "least_direct_gap_eV": 0.83, "density_g_per_cm3": 3.61, "volume_Å3_per_atom": 15.22, "magnetic_order": "antiferromagnetic", "kind_of_order_is_decided_in_this_method": true, "net_moment_μB_per_formula_unit": 0.0, "formation_energy_with_spin_orbit_eV_per_atom": -2.321, "band_gap_with_spin_orbit_eV": 0.61, "dimensions_of_bonding": 3, "is_polar": false, "nearest_neighbours_Å": {"Te–F": 1.96, "Na–F": 2.3}, "neighbours": {"Na": "6 F at 2.30 Å [NaF₆ octahedron, angles 86 to 99°]", "Te": "6 F at 1.96 Å [TeF₆ octahedron]", "F": "1 Te at 1.96 Å and 1 Na at 2.30 Å"}, "lowest_mixture_of_other_formulas": [{"formula": "TeF6", "space_group": "Pnma", "share_of_atoms": 0.438, "formation_energy_eV_per_atom": -2.186, "structure_is_from": "the Materials Project"}, {"formula": "NaTeF5", "space_group": "Pnma", "share_of_atoms": 0.438, "formation_energy_eV_per_atom": -2.519, "structure_is_from": "the Materials Project"}, {"formula": "NaF", "space_group": "Fm-3m", "share_of_atoms": 0.125, "formation_energy_eV_per_atom": -2.951, "structure_is_from": "the Materials Project"}], "energy_above_that_mixture_meV_per_atom": 96}, "notes_on_the_results": {"notes": ["The hull is built from a list of measured and predicted phases of these elements, in the same method. Most of those were relaxed by a learned potential and then loosely by DFT, which in a few left the potential's cell as it was. Unlike the crystal, the competing phases and elements weren't searched for opposed orders of spins that no one atom holds, which could lower some of them.", "Through its 6 F, Na shares corners with 6 Te. Through its 6 F, Te shares corners with 6 Na.", "Each spin is spread over several atoms or lies between them. The spin density's absolute value adds up to 1.07 μB per formula unit, and the moments within atomic spheres, without their signs, to 0.81. The state that counts as parallel spins has a net moment of 1.00 μB per formula unit.", "Where a spin is spread over several atoms, as here, the gap in r²SCAN was typically about half of HSE06's in our tests.", "By the formula's charges, its Te has a partly filled s shell, so in the real crystal those ions may split into two valences, and have no moments. In our tests the lowest forms of BaBiO₃, SrBiO₃ and BiO₂ had two Bi sites and no moments."]}, "run_times": {"relaxation_and_ground_state": ["The learned potential PET-MAD, first guess at the structure, which DFT may not use (8 atoms): 24 s on 4 vCPUs (Intel Xeon).", "Our DFT code, r²SCAN single point, 9 runs: from 5 s (8 atoms, 150 k-points, light settings) to 34 s (8 atoms, 10×10×10 k-mesh) on 4 vCPUs (Intel Xeon), summing to 2.0 min.", "Our DFT code, r²SCAN single point, 3 runs (spin-polarised, light settings): from 5 s (16 atoms, 96 k-points) to 29 s (32 atoms, 48 k-points) on 16 vCPUs, summing to 40 s.", "Our DFT code, r²SCAN relaxation (8 atoms, 6×6×6 k-mesh, spin-polarised, 5 steps): 9 s on 16 vCPUs (Intel Xeon).", "Our DFT code, r²SCAN relaxation, 2 runs (8 atoms): 10 s (150 k-points, 5 steps) and 10 s (7×7×7 k-mesh, 2 steps) on 4 vCPUs (Intel Xeon).", "Our DFT code, r²SCAN single point, 14 runs (spin-polarised): from 12 s (8 atoms, 4×4×4 k-mesh, light settings) to 7.6 min (32 atoms, 96 k-points) on 4 vCPUs (Intel Xeon), summing to 24 min.", "Our DFT code, r²SCAN single point with band energies, 3 runs (16 atoms, spin-polarised): from 27 s (45 k-points, bands at 12 k-points) to 8.7 min (192 k-points, bands at 173 k-points) on 4 vCPUs (Intel Xeon), summing to 13 min.", "Our DFT code, r²SCAN+SOC single point with band energies (16 atoms, 45 k-points, bands at 12 k-points): 3.0 min on 4 vCPUs (Intel Xeon).", "Together these used 3.0 vCPU-hours."]}}